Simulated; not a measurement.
{"formula": "PdSb2", "space_group": "Pnnm", "property": "electric field gradients and quadrupole couplings", "method": {"name": "r²SCAN", "program": "our DFT code", "known_error": "In our tests on 74 crystals, 83 quadrupole couplings of various elements lay typically 10% from the measured ones, and within 25% four times in five, though small ones can be far off."}, "notes": ["The gradients are for atoms at rest. Vzz is the tensor's principal value of largest size. A coupling is the size of eQVzz/h, for the isotope's tabulated quadrupole moment Q (Stone, IAEA, INDC(NDS)-0833, 2021).", "Spin–orbit coupling is left out, which can move the gradients at and beside Sb. In our tests it moved some heavy elements' by next to nothing, and Bi's in Bi₂Se₃ by over half.", "The gradient at Pd is what is left of large parts that cancel. In our repeats of gradients over 0.3 × 10²¹ V/m² that passed our other checks, our DFT code's and VASP's sizes differed by over a quarter at 3 of 36 sites of Pd and 12 of 55 of Pt."], "caution": "Some of these results are doubtful; see the notes after them.", "structure": {"cell": {"a": 5.33, "b": 6.577, "c": 4.095}, "sites": [["Pd", "2a", 0, 0, 0], ["Sb", "4g", 0.2128, 0.3665, 0]], "relaxed_in": "r²SCAN", "starting_structure": "a calculated one from the Alexandria database"}, "values": {"sites": {"Pd": {"Vzz_1e21_V_per_m2": -0.21, "asymmetry": 0.73, "isotope": "105Pd", "quadrupole_coupling_size_MHz": 3.39, "highest_NQR_line_MHz": 0.938}, "Sb": {"Vzz_1e21_V_per_m2": 7.12, "asymmetry": 0.03, "Vzz_axis": "towards a neighbouring Sb", "isotope": "121Sb", "quadrupole_coupling_size_MHz": 93.5, "highest_NQR_line_MHz": 28.0}}}, "ground_state": {"method": "r²SCAN", "program": "our DFT code", "energy_above_hull_meV_per_atom": 0, "magnetic_order": "none"}, "notes_on_the_results": {"notes": ["Among the atoms of Sb, Vzz lies along 2 different directions.", "By Löwdin's projections, Sb's p orbital along the axis of Vzz holds 1.00 electrons, and the two across it 1.13 each on average. These counts move charge from anions to cations, so they compare only between sites with like neighbours, and to about 0.03 electron. In our tests an imbalance of under 0.2 electron followed the gradient poorly.", "At Pd, a coarser mesh of k-points may change the gradient by up to a quarter, or by 0.04 × 10²¹ V/m² where it is small."]}, "run_times": {"this_property": ["Our DFT code, r²SCAN single point with electric field gradients (6 atoms, 2,772 k-points): 22 s on 16 vCPUs (Intel Xeon).", "Our DFT code, r²SCAN single point with electric field gradients (6 atoms, 1,232 k-points): 22 s on 4 vCPUs (AMD EPYC).", "Our DFT code, r²SCAN single point (6 atoms, 630 k-points): 23 s on 4 vCPUs (AMD EPYC).", "Together these used 8.9 vCPU-minutes."]}}